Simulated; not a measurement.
{"case": "Cl as an interstitial at the interface of SiO₂ on Si₀.₅Ge₀.₅(001)", "method": "The results below are calculated by density functional theory, and not measured. Each follows the name of its functional. The learned potential PET-MAD relaxed 246 starting structures. From its lowest, the roomiest holes, forms found in other regions and displacements of the best, r²SCAN in our DFT code (PAW, 500 eV, Gaussian smearing of 0.1 eV) relaxed 35 to 0.02 eV/Å on a shifted 3×3 k-mesh, and gave the listed sites' values on 5×5. The slab has a dipole correction. Its two ends are held, at the distance that PET-MAD's relaxation or else the clean cell gave, unless r²SCAN's stress across it was over 0.3 GPa and so reset that. HSE06, also in our DFT code, ran on the whole cell at r²SCAN's structures. Its value is its difference from r²SCAN on 2×2, added to r²SCAN's. Taking that on 2×2 with another shift instead moves the energies and shifts that are given by up to 0.02 eV. For the lower density, only each region's lowest site, and any undistorted rival of a distorted one, were relaxed again by r²SCAN in a wider cell, with spin where they had it and values on 3×3. The meshes leave a change of under about 0.03 eV between the densities unresolved. A site has spin only where a moment is given, but HSE06 also allows it on the others that have no wide gap. Nothing has spin–orbit coupling.", "check_against_measurements": "This method failed its check against measurements: at Si/SiO₂, r²SCAN missed six segregation energies from silicon's interior by 0.46 eV (root mean square), binding all five donors and acceptors 0.4 to 0.5 eV too weakly, and HSE06 did no better. Four energies that involve the oxide's interior put the dopant 2.5 to 4.6 eV too high there, and five potential steps missed measured changes in the band offset, mostly at unknown densities of dopant, by 1.06 eV, against 0.64 eV for guessing no change. No measurement tested the offsets themselves, which site is lowest, or any interface but SiO₂ on Si and on SiC.", "numerical_checks": "In 13 cases at insulators, r²SCAN single points in VASP came within 0.06 eV of our DFT code's for one segregation energy each and any shift, and a finer k-mesh moved those by up to 0.03 eV. A longer search found one lower site for that energy, of N by 0.18 eV, and a form of Se in Si that only a dense sheet can take.", "limits": "This is one ordered interface at 0 K, with one dopant atom in each cell. It has no steps, dislocations, vacancies, clusters or second phases, which can dominate a real sample, and nothing tests whether so much of the dopant would dissolve.", "interface": "Calculated figures here are r²SCAN's, unless another method is named. The slab has 30 Å of Si₀.₅Ge₀.₅(001), at r²SCAN's lattice constant (a = 5.549 Å), under 16 Å of SiO₂. The Si₀.₅Ge₀.₅ is an ordered stand-in for the random alloy, in which every atom has two Ge and two Si neighbours. Its top plane was made of pure Si, so that no Ge bonds to O. The oxide is one small network of SiO₄ tetrahedra, of about 2.2 g/cm³ on average, which stands in for the glass but repeats with the cell. The middle of its widest cage is about 3.0 Å from the nearest atom. No bond dangles, and hydrogen closes both outer faces. The cell has four Si atoms that bond both to O and to the semiconductor, with which they are counted. They lie in one plane, and each has two O neighbours. Two O atoms each bridge two of them. It is from 144 networks that were annealed by switching bonds under a model of springs. Of the denser ones, the learned potential PET-MAD picked and annealed four of low energy, and r²SCAN's energies chose among those. A real interface has many local structures, and this is only one. It was relaxed in r²SCAN with its top free, and its outer atoms at both ends are held from then on. Two dozen coolings of 3 ps with PET-MAD, which began at 700 to 1900 K, all returned to it.", "definitions": "The segregation energy is that of the cell with Cl on the lowest site found at the interface, less that with it on the lowest found in one side's interior, both as an interstitial. It is negative where the dopant prefers the interface, which reaches from about 3.9 Å under the boundary to 3.4 Å over it. The boundary is the height at which Si₀.₅Ge₀.₅, below, meets SiO₂. The energies in sites count from that lowest site at the interface. Every cell is neutral and has one dopant, so in an interior too the dopants form a sheet. Its carriers can pass to the other side, 1 to 2 nm away, so that reference isn't a bulk crystal's at a set Fermi level. The shift, or potential step, is the rise that the dopant gives to the bands of SiO₂ against those of Si₀.₅Ge₀.₅, from the electrostatic potential at each side's deep atoms. It wasn't tried in place of Si, Ge or O, where it may lie lower.", "warnings": ["Some of these results are doubtful; see the notes after them."], "dopant_density_in_1e14_per_cm2": 1.62, "segregation_energy_eV": {"from the interior of Si₀.₅Ge₀.₅": {"r2SCAN": -2.39, "HSE06": -2.21}, "from the interior of SiO₂": {"r2SCAN": null, "HSE06": null}}, "potential_step_eV": {"r2SCAN": 0.19, "HSE06": 0.18}, "lowest_site_at_the_interface": {"relaxed_in": "r2SCAN", "place": "the interface", "sort": "as an interstitial", "height_over_the_boundary_A": 1.9, "neighbours": "1 Si at 2.05 Å", "largest_move_of_another_atom_A": 0.9, "moment_muB": {"r2SCAN": 1.0}}, "partition_energy_eV": {"inside SiO₂ less inside Si₀.₅Ge₀.₅": {"r2SCAN": null, "HSE06": null}}, "at_a_lower_density_in_r2SCAN": {"dopant_density_in_1e14_per_cm2": 0.81, "segregation_energy_eV": {"from the interior of Si₀.₅Ge₀.₅": -2.43, "from the interior of SiO₂": null}, "potential_step_eV": 0.14, "neighbours_at_the_interface": "1 Si at 2.05 Å"}, "sites": [{"relaxed_in": "r2SCAN", "place": "the interior of Si₀.₅Ge₀.₅", "sort": "as an interstitial", "height_over_the_boundary_A": -14.3, "neighbours": "2 Si at 2.19 to 2.20 Å", "largest_move_of_another_atom_A": 0.8, "counts_as_the_interface": false, "energy_eV": {"r2SCAN": 2.41}}, {"relaxed_in": "r2SCAN", "place": "the interior of Si₀.₅Ge₀.₅", "sort": "as an interstitial", "height_over_the_boundary_A": -12.9, "neighbours": "1 Si at 2.15 Å and 1 Ge at 2.38 Å", "largest_move_of_another_atom_A": 0.9, "counts_as_the_interface": false, "energy_eV": {"r2SCAN": 2.39, "HSE06": 2.21}}, {"relaxed_in": "r2SCAN", "place": "the interface", "sort": "as an interstitial", "height_over_the_boundary_A": 1.4, "neighbours": "1 Si at 2.08 Å", "largest_move_of_another_atom_A": 0.7, "counts_as_the_interface": true, "energy_eV": {"r2SCAN": 0.07, "HSE06": 0.12}, "potential_step_eV": {"r2SCAN": 0.35, "HSE06": 0.32}}, {"relaxed_in": "r2SCAN", "place": "the interface", "sort": "as an interstitial", "height_over_the_boundary_A": 1.4, "neighbours": "1 Si at 2.07 Å", "largest_move_of_another_atom_A": 0.7, "counts_as_the_interface": true, "energy_eV": {"r2SCAN": 0.24}, "potential_step_eV": {"r2SCAN": 0.25}}, {"relaxed_in": "r2SCAN", "place": "the interface", "sort": "as an interstitial", "height_over_the_boundary_A": 1.7, "neighbours": "1 Si at 2.07 Å", "largest_move_of_another_atom_A": 0.9, "counts_as_the_interface": true, "energy_eV": {"r2SCAN": 0.13}, "potential_step_eV": {"r2SCAN": 0.31}}, {"relaxed_in": "r2SCAN", "place": "the interface", "sort": "as an interstitial", "height_over_the_boundary_A": 1.9, "neighbours": "1 Si at 2.05 Å", "largest_move_of_another_atom_A": 0.9, "moment_muB": {"r2SCAN": 1.0}, "counts_as_the_interface": true, "energy_eV": {"r2SCAN": 0.0, "HSE06": 0.0}, "potential_step_eV": {"r2SCAN": 0.19, "HSE06": 0.18}}, {"relaxed_in": "r2SCAN", "place": "the interior of SiO₂", "sort": "as an interstitial", "height_over_the_boundary_A": 4.8, "neighbours": "1 O at 2.66 Å and 2 Si at 3.51 to 3.52 Å", "moment_muB": {"r2SCAN": 0.8}, "counts_as_the_interface": false, "energy_eV": {"r2SCAN": 1.28}, "raises_the_upper_ends_levels_against_the_lowers_by_eV": {"r2SCAN": 1.52}}, {"relaxed_in": "r2SCAN", "place": "the interior of SiO₂", "sort": "as an interstitial", "height_over_the_boundary_A": 5.0, "neighbours": "2 O at 2.72 to 2.84 Å", "moment_muB": {"r2SCAN": 0.7}, "counts_as_the_interface": false, "energy_eV": {"r2SCAN": 1.28}, "raises_the_upper_ends_levels_against_the_lowers_by_eV": {"r2SCAN": 1.57}}], "change_in_an_electrons_potential_energy": {"about": "In r²SCAN, with the dopant on that lowest site: the median over the other atoms in slices of 4 Å, against the deep atoms of Si₀.₅Ge₀.₅.", "height_over_the_boundary_A": [-29, -25, -22, -18, -14, -10, -6, -2, 2, 6, 10, 14], "eV": [0.0, 0.0, 0.0, 0.0, 0.0, 0.0, 0.0, 0.02, 0.17, 0.19, 0.2, 0.2]}, "why_null": ["For r²SCAN's segregation energy from SiO₂, HSE06's segregation energy from SiO₂, r²SCAN's partition energy, HSE06's partition energy and the lower density's energy from SiO₂: inside SiO₂ the dopant trades charge with Si₀.₅Ge₀.₅, so that its energy there is largely that of charging the slab, and depends on its depth."], "structures": {"about": "Cartesian positions in Å, both relaxed in r²SCAN. The doped one has the lowest site at the interface, and began with the dopant displaced on a site that was already among the lowest. Atoms count from 1.", "cell": [[7.8476, 0.0, 0.0], [0.0, 7.8476, 0.0], [0.0, 0.0, 60.2923]], "boundary_z": 37.01, "held_atoms": [81, 82, 83, 84, 85, 86, 87, 88, 89, 90, 91, 92, 93, 94, 95, 96, 100, 104, 105, 116, 118, 119, 120, 121, 128, 129, 136, 147, 151, 164], "clean": ["Si 3.935 1.485 36.465", "Si 3.934 6.178 36.492", "Si 0.022 1.631 36.516", "Si 7.799 6.354 36.513", "Si 5.907 1.876 35.210", "Ge 5.880 5.977 35.155", "Ge 1.969 1.931 35.192", "Si 1.937 5.871 35.258", "Ge 5.925 3.896 33.881", "Si 5.856 0.029 33.719", "Ge 1.991 7.792 33.775", "Si 1.926 3.933 33.876", "Ge 3.903 3.900 32.489", "Si 3.929 0.024 32.372", "Ge 7.838 7.802 32.385", "Si 0.021 3.930 32.461", "Si 3.930 1.968 31.041", "Ge 3.905 5.878 31.046", "Ge 7.832 1.985 31.045", "Si 0.022 5.831 31.035", "Si 5.863 1.946 29.663", "Ge 5.907 5.883 29.653", "Ge 1.979 1.999 29.646", "Si 1.946 5.841 29.654", "Ge 5.908 3.891 28.256", "Si 5.863 0.013 28.283", "Ge 1.985 7.820 28.283", "Si 1.940 3.941 28.245", "Ge 3.904 3.894 26.869", "Si 3.944 0.013 26.889", "Ge 7.826 7.821 26.893", "Si 0.017 3.939 26.867", "Si 3.944 1.930 25.491", "Ge 3.903 5.905 25.492", "Ge 7.826 1.972 25.492", "Si 0.017 5.866 25.491", "Si 5.866 1.933 24.104", "Ge 5.906 5.907 24.102", "Ge 1.983 1.974 24.104", "Si 1.941 5.864 24.106", "Ge 5.907 3.897 22.720", "Si 5.865 0.016 22.711", "Ge 1.983 7.820 22.713", "Si 1.941 3.939 22.720", "Ge 3.901 3.898 21.332", "Si 3.943 0.016 21.325", "Ge 7.826 7.822 21.326", "Si 0.019 3.939 21.331", "Si 3.942 1.939 19.941", "Ge 3.902 5.902 19.941", "Ge 7.826 1.980 19.941", "Si 0.019 5.861 19.941", "Si 5.865 1.939 18.554", "Ge 5.906 5.903 18.552", "Ge 1.982 1.981 18.552", "Si 1.941 5.862 18.554", "Ge 5.907 3.898 17.164", "Si 5.864 0.017 17.167", "Ge 1.983 7.822 17.166", "Si 1.940 3.941 17.165", "Ge 3.901 3.900 15.779", "Si 3.943 0.017 15.777", "Ge 7.824 7.824 15.780", "Si 0.019 3.941 15.776", "Si 3.941 1.941 14.391", "Ge 3.903 5.904 14.390", "Ge 7.827 1.979 14.390", "Si 0.017 5.865 14.391", "Si 5.864 1.942 13.008", "Ge 5.907 5.904 12.999", "Ge 1.983 1.980 12.999", "Si 1.940 5.866 13.008", "Ge 5.915 3.896 11.613", "Si 5.855 0.023 11.621", "Ge 1.991 7.820 11.613", "Si 1.932 3.947 11.621", "Ge 3.897 3.902 10.248", "Si 3.947 0.019 10.216", "Ge 7.821 7.825 10.248", "Si 0.023 3.943 10.216", "Si 3.924 1.962 8.850", "Ge 3.924 5.886 8.850", "Ge 0.000 1.962 8.850", "Si 0.000 5.886 8.850", "Si 5.886 1.962 7.463", "Ge 5.886 5.886 7.463", "Ge 1.962 1.962 7.463", "Si 1.962 5.886 7.463", "H 5.886 0.808 6.528", "H 5.886 3.116 6.528", "H 5.886 4.697 6.500", "H 5.886 7.075 6.500", "H 1.962 3.151 6.500", "H 1.962 0.773 6.500", "H 1.962 7.040 6.528", "H 1.962 4.732 6.528", "Si 3.317 4.917 39.231", "Si 2.543 6.625 47.849", "Si 4.702 6.402 43.521", "Si 1.276 5.886 52.466", "Si 2.407 2.810 44.075", "Si 6.101 1.882 45.882", "Si 5.127 5.834 49.516", "Si 1.563 0.877 51.573", "Si 4.183 4.765 52.261", "Si 7.362 7.456 44.523", "Si 4.293 2.177 39.441", "Si 2.154 5.763 45.045", "Si 3.389 7.517 41.107", "Si 3.296 1.524 46.653", "Si 0.172 6.763 49.862", "Si 5.273 3.320 43.318", "Si 0.854 0.900 42.207", "Si 5.178 2.858 48.457", "Si 0.302 4.100 38.575", "Si 4.535 1.782 51.199", "Si 6.879 2.539 40.665", "H 0.487 5.499 53.637", "H 5.272 0.819 52.019", "H 4.815 5.151 53.525", "H 0.978 2.011 52.295", "O 3.849 2.551 43.381", "O 1.325 2.146 43.108", "O 6.036 3.032 44.728", "O 1.849 4.416 38.824", "O 2.557 5.582 46.606", "O 3.882 6.501 48.743", "O 3.007 1.284 50.965", "O 4.755 5.722 51.084", "O 6.176 2.803 42.092", "O 2.504 0.290 47.296", "O 5.855 1.844 39.630", "O 2.329 2.160 45.544", "O 5.380 4.380 48.894", "O 4.597 7.319 42.179", "O 0.367 5.742 51.118", "O 0.260 1.508 40.841", "O 7.404 3.920 40.001", "O 7.552 0.121 43.010", "O 7.289 0.845 45.562", "O 0.726 6.501 44.964", "O 0.561 0.410 50.374", "O 3.892 2.276 37.886", "O 5.930 6.730 44.507", "O 3.322 6.622 44.335", "O 2.057 4.368 44.255", "O 1.745 7.447 52.578", "O 3.289 6.204 40.185", "O 1.200 6.335 48.694", "O 6.322 2.523 47.353", "O 2.573 4.925 52.368", "O 7.542 5.377 37.798", "O 0.031 0.067 37.059", "O 2.003 7.670 41.910", "O 5.282 1.914 49.764", "O 6.485 6.703 49.354", "O 0.110 2.722 37.735", "O 4.013 3.675 40.016", "O 3.507 1.010 40.217", "O 4.687 1.076 45.939", "O 4.097 5.304 37.863", "O 3.887 7.760 36.923", "O 4.933 4.870 43.086", "O 4.521 3.218 51.947", "O 3.714 2.624 47.778"], "doped": ["Si 3.914 1.416 36.398", "Si 3.691 6.108 36.368", "Si 0.074 1.549 36.438", "Si 7.145 6.470 37.114", "Si 5.922 1.782 35.174", "Ge 5.783 5.917 35.212", "Ge 1.986 1.904 35.077", "Si 1.924 5.793 34.908", "Ge 5.964 3.838 33.879", "Si 5.875 -0.063 33.696", "Ge 1.994 7.785 33.618", "Si 1.965 3.834 33.671", "Ge 3.991 3.826 32.377", "Si 3.981 -0.034 32.278", "Ge 7.818 7.748 32.284", "Si 0.009 3.863 32.354", "Si 3.995 1.898 30.924", "Ge 3.939 5.820 30.950", "Ge 7.805 1.925 30.931", "Si 0.025 5.774 30.935", "Si 5.883 1.888 29.506", "Ge 5.924 5.834 29.533", "Ge 1.998 1.943 29.573", "Si 1.965 5.784 29.565", "Ge 5.924 3.848 28.126", "Si 5.883 -0.047 28.145", "Ge 2.004 7.768 28.190", "Si 1.957 3.883 28.153", "Ge 3.911 3.848 26.754", "Si 3.952 -0.036 26.771", "Ge 7.855 7.769 26.774", "Si 0.042 3.892 26.753", "Si 3.954 1.885 25.372", "Ge 3.909 5.858 25.371", "Ge 7.845 1.926 25.374", "Si 0.042 5.818 25.370", "Si 5.880 1.892 23.986", "Ge 5.921 5.865 23.987", "Ge 1.997 1.935 23.977", "Si 1.956 5.822 23.973", "Ge 5.920 3.858 22.598", "Si 5.877 -0.024 22.590", "Ge 1.995 7.783 22.583", "Si 1.954 3.899 22.588", "Ge 3.916 3.864 21.201", "Si 3.956 -0.018 21.196", "Ge 7.836 7.789 21.197", "Si 0.029 3.905 21.200", "Si 3.954 1.907 19.808", "Ge 3.913 5.870 19.808", "Ge 7.834 1.948 19.807", "Si 0.028 5.829 19.808", "Si 5.874 1.913 18.416", "Ge 5.916 5.877 18.415", "Ge 1.992 1.955 18.417", "Si 1.950 5.836 18.419", "Ge 5.915 3.874 17.024", "Si 5.872 -0.007 17.026", "Ge 1.991 7.798 17.027", "Si 1.948 3.917 17.026", "Ge 3.907 3.882 15.636", "Si 3.950 -0.001 15.634", "Ge 7.832 7.806 15.637", "Si 0.027 3.923 15.633", "Si 3.946 1.925 14.245", "Ge 3.908 5.887 14.243", "Ge 7.833 1.963 14.243", "Si 0.023 5.849 14.245", "Si 5.869 1.931 12.858", "Ge 5.912 5.893 12.849", "Ge 1.988 1.969 12.849", "Si 1.945 5.855 12.858", "Ge 5.918 3.887 11.460", "Si 5.859 0.015 11.468", "Ge 1.995 7.811 11.460", "Si 1.935 3.938 11.467", "Ge 3.900 3.900 10.092", "Si 3.950 0.017 10.060", "Ge 7.823 7.824 10.092", "Si 0.026 3.941 10.060", "Si 3.924 1.962 8.690", "Ge 3.924 5.886 8.690", "Ge 0.000 1.962 8.690", "Si 0.000 5.886 8.690", "Si 5.886 1.962 7.303", "Ge 5.886 5.886 7.303", "Ge 1.962 1.962 7.303", "Si 1.962 5.886 7.303", "H 5.886 0.808 6.369", "H 5.886 3.116 6.369", "H 5.886 4.697 6.340", "H 5.886 7.075 6.340", "H 1.962 3.151 6.340", "H 1.962 0.773 6.340", "H 1.962 7.040 6.369", "H 1.962 4.732 6.369", "Si 3.232 4.841 39.227", "Si 2.532 6.642 47.836", "Si 4.624 6.453 43.472", "Si 1.276 5.886 52.466", "Si 2.399 2.830 44.090", "Si 6.090 1.916 45.870", "Si 5.127 5.833 49.514", "Si 1.563 0.877 51.573", "Si 4.183 4.765 52.261", "Si 7.305 7.499 44.456", "Si 4.292 2.141 39.401", "Si 2.092 5.801 45.000", "Si 3.302 7.509 41.023", "Si 3.294 1.560 46.671", "Si 0.168 6.767 49.863", "Si 5.249 3.374 43.327", "Si 0.822 0.944 42.173", "Si 5.197 2.863 48.466", "Si 0.356 3.934 38.547", "Si 4.535 1.782 51.199", "Si 6.815 2.591 40.655", "H 0.487 5.499 53.637", "H 5.272 0.819 52.019", "H 4.815 5.151 53.525", "H 0.978 2.011 52.295", "O 3.841 2.574 43.390", "O 1.333 2.113 43.148", "O 6.013 3.089 44.738", "O 1.811 4.097 39.168", "O 2.502 5.636 46.562", "O 3.878 6.467 48.716", "O 3.007 1.284 50.965", "O 4.755 5.722 51.084", "O 6.174 2.907 42.098", "O 2.511 0.322 47.320", "O 5.812 1.749 39.723", "O 2.326 2.217 45.576", "O 5.419 4.379 48.911", "O 4.509 7.324 42.100", "O 0.367 5.742 51.118", "O 0.272 1.659 40.841", "O 7.201 3.927 39.816", "O 7.488 0.173 42.943", "O 7.267 0.880 45.508", "O 0.650 6.513 44.889", "O 0.558 0.413 50.377", "O 3.958 2.191 37.824", "O 5.854 6.813 44.444", "O 3.242 6.681 44.284", "O 2.028 4.389 44.231", "O 1.745 7.447 52.578", "O 3.206 6.181 40.110", "O 1.196 6.348 48.691", "O 6.331 2.525 47.352", "O 2.573 4.925 52.368", "O 8.017 5.170 37.519", "O 0.195 -0.025 36.932", "O 1.913 7.669 41.821", "O 5.290 1.909 49.767", "O 6.478 6.716 49.359", "O 0.166 2.550 37.724", "O 4.142 3.683 39.912", "O 3.411 1.011 40.138", "O 4.674 1.112 45.938", "O 3.674 5.193 37.709", "O 3.692 7.691 36.789", "O 4.862 4.910 43.091", "O 4.521 3.218 51.947", "O 3.726 2.653 47.796", "Cl 6.058 6.825 38.816"]}, "notes_on_the_results": {"warnings": ["In r²SCAN a site at the interface is only 0.07 eV over the interface's lowest and gives a shift of +0.35 eV, so the shift hangs on which is taken."]}, "run_times": ["r²SCAN relaxation in our DFT code, 44 runs (165 to 330 atoms): 161 to 2,477 s each on 16 vCPUs (AMD EPYC, Intel Xeon).", "search of the dopant's sites with the learned potential PET-MAD (165 atoms): 843 s on 16 vCPUs (AMD EPYC).", "run in our DFT code that needed a larger machine, 10 runs (166 atoms): 474 to 1,866 s each on 16 vCPUs (AMD EPYC).", "r²SCAN relaxation in our DFT code, 12 runs (166 to 331 atoms): 283 to 1,070 s each on 32 vCPUs (AMD EPYC).", "r²SCAN single point in our DFT code, 8 runs (166 to 331 atoms): 165 to 821 s each on 32 vCPUs (AMD EPYC).", "r²SCAN single point in our DFT code, 17 runs (165 to 166 atoms): 51 to 401 s each on 16 vCPUs (AMD EPYC).", "HSE06 single point in our DFT code, 2 runs (165 atoms): 147 to 212 s each on 16 vCPUs (AMD EPYC).", "HSE06 single point in our DFT code, 7 runs (165 to 166 atoms): 200 to 272 s each on 32 vCPUs (AMD EPYC).", "r²SCAN single point in our DFT code (331 atoms): 614 s on 60 vCPUs (Intel Xeon).", "r²SCAN band edges of a bulk crystal in our DFT code, 2 runs (8 atoms): 5 to 12 s each on 16 vCPUs (AMD EPYC).", "HSE06 band edges of a bulk crystal in our DFT code (8 atoms): 25 s on 16 vCPUs (AMD EPYC)."]}